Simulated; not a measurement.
{"formula": "Sr8Ag2Al", "space_group": "Cm", "property": "Bader charges", "method": {"name": "r²SCAN, with Bader's analysis of the density", "program": "our DFT code", "known_error": "In our tests on over 100 crystals, our DFT code's and VASP's mean charges of an element differed by 0.01 e in the median, and by about 0.3 e at most, in perchlorates, where our DFT code's match a calculation with all the electrons."}, "notes": ["Sites are numbered by element in the order of the structure's list, and are given only where an element's atoms differ by 0.05 e or more.", "A Bader charge is not an oxidation state: in a salt it's usually smaller, and in an alloy it also counts how the atoms share the space.", "Our own script averages the atoms' charges, and gives any maximum of the density on a bond between two like atoms of a non-metal or metalloid to those atoms.", "Electrons between the atoms, as in an electride, count as an atom's unless the density has a maximum there."], "values": {"mean_charges_e": {"Sr": 0.94, "Ag": -2.41, "Al": -2.69}, "charges_of_unlike_sites_e": {"Sr1": 1.09, "Sr2": 1.07, "Sr3": 1.04, "Sr4": 0.79, "Sr5": 0.85}, "mean_basin_volumes_Å3": {"Sr": 32.4, "Ag": 62.1, "Al": 76.1}}, "structure": {"cell": {"a": 10.035, "b": 14.753, "c": 6.453, "beta": 105.71}, "sites": [["Sr", "2a", 0, 0, 0], ["Sr", "2a", 0.2708, 0, 0.6275], ["Sr", "4b", 0.1319, 0.2703, 0.8104], ["Sr", "4b", 0.3332, 0.3706, 0.3931], ["Sr", "4b", 0.4365, 0.1295, 0.2118], ["Ag", "4b", 0.1372, 0.1861, 0.3143], ["Al", "2a", 0.6354, 0, 0.9247]], "relaxed_in": "r²SCAN", "starting_structure": "a calculated one from the Alexandria database"}, "ground_state": {"method": "r²SCAN", "program": "our DFT code", "energy_above_hull_meV_per_atom": 95, "magnetic_order": "none"}, "run_times": {"this_property": ["Our DFT code, r²SCAN single point with Bader charges (11 atoms, 200 k-points): 22 s on 16 vCPUs (AMD EPYC)."]}}